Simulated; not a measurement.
{"formula": "Nb2NiCu", "space_group": "P4/mmm", "property": "optical response and colour of a metal", "method": {"name": "r²SCAN", "program": "dft", "known_error": "In our tests on 21 metals, its reflectance near 633 nm missed the measured one by 4 percentage points in the median, but by 19 to 28 in copper, TiN and AuAl₂, and in an earlier test by 38 in VN."}, "notes": ["The spectrum is that of independent particles, without local fields or spin–orbit coupling. The free electrons' damping isn't calculated, but taken as 0.1 eV. The transitions between bands are smeared by 0.1 eV, and their lifetimes, which would smooth peaks and dips, are left out.", "A reflectance is a flat surface's at normal incidence, and the colour is that of its mirror reflection in daylight. They and ε are means over polarisations. The film is free-standing and has that mean ε, and the sunlight is AM1.5G. The sphere is far smaller than the wavelength, and a value for a range is a mean over photon energy. The dip is the lowest clear local minimum from 390 to 750 nm, and its place is only rough.", "r²SCAN puts the filled d bands of Cu too high, so any transitions from them begin too low, in a true metal by some tenths of an eV.", "The lowest plasmon is taken as the first energy at which ε₁ rises through zero with an ε₂ under 2, or under 5 if that zero is sharp. The strongest peak of energy loss can lie far higher. Over 8 eV ε₁ often grazes zero, so the plasmon can be many eV wide, and another zero could have counted. Its energy hasn't been tested against measurement."], "structure": {"cell": {"a": 3.854, "c": 3.873}, "sites": [["Nb", "2e", 0, 0.5, 0.5], ["Ni", "1a", 0, 0, 0], ["Cu", "1c", 0.5, 0.5, 0]], "relaxed_in": "r²SCAN", "starting_structure": "a calculated one from the Alexandria database"}, "values": {"unscreened_plasma_energy_of_free_electrons_eV": 6.68, "least_unscreened_plasma_energy_over_polarisations_eV": 5.43, "polarisation_of_plasmon_and_onset": "across c", "lowest_plasmon_eV": 15.89, "interband_onset_eV": null, "reflectance_percent": {"450 nm": 50, "550 nm": 53, "633 nm": 63, "650 nm": 65}, "permittivity_at_633_nm": {"ε1": -10, "ε2": 14}, "dip_in_reflectance": {"wavelength_nm": 500, "reflectance_percent": 49}, "interband_ε2": {"0.5 eV": 71, "0.75 eV": 42, "1 eV": 40, "1.25 eV": 39, "1.5 eV": 29, "2 eV": 13, "3 eV": 19, "5 eV": 11}, "plasmonic_quality_−ε1/ε2_at_633_nm": 0.72, "colour_CIELAB": {"L*": 78, "a*": 6, "b*": 4, "C*": 7}, "sunlight_absorbed_by_an_opaque_piece_percent": 33, "daylight_through_a_10_nm_film_percent": 30, "width_of_hyperbolic_range_eV": 0.0, "absorption_of_a_small_sphere_in_water_um2_per_um3": {"400 to 700 nm": 15, "700 to 1350 nm": 3.8}, "mean_interband_ε2_from_800_to_2500_nm": 41}, "ground_state": {"method": "r²SCAN", "program": "dft", "energy_above_hull_meV_per_atom": 108, "magnetic_order": "none"}, "notes_on_the_results": {"notes": ["The free electrons' plasma energy is 6.68 eV (7.2 across c and 5.4 along c). The plasmon is given for light polarised across c, where the crystal conducts best. That polarisation's ε₁ first rises through zero at 2.63 eV, but with an ε₂ of 17 that is too damped to count as a plasmon. The lowest zero that is sharp, or has little loss, is the plasmon at 15.89 eV.", "Up to 8 eV, the mean ε₂ of the transitions between bands has a local peak of 19 at 3.0 eV. For light polarised across c, the ε₂ of the transitions between bands is already over 1 at 0.3 eV, the lowest energy that is looked at, so no onset is given. A clear window, in which it stays under 1 just above the plasmon, is looked for only where the plasmon lies under 5 eV.", "At 633 nm, by axis, ε is −15 + 16i across c and −0.38 + 10i along c. Depending on the polarisation, it reflects 72% across c and 44% along c, a contrast of 29 points by the unrounded values.", "The absorption of a small sphere of it in water has no strong, clear peak between 0.5 and 5 eV, but rises to 46 μm² per μm³ by 5 eV. The sphere's plasmon needs ε₁ near −3.5 and a small ε₂.", "From 2.85 eV to 3.79 eV, ε₁ is negative for one polarisation and positive for another, and that is the widest of several such stretches. But to count as hyperbolic it has to be larger in size than ε₂ in both, and no such range is 0.05 eV wide. Within that stretch it comes nearest at 3.08 eV, where ε is −3.4 + 20i across c and 2.6 + 15i along c."]}, "run_times": {"this_property": ["r²SCAN single point with independent-particle optics (4 atoms, 1,008 k-points, 252-point k-mesh for the optics, 67 bands, k·p interpolation between the k-points): 30 s on 4 vCPUs (AMD EPYC)."]}}